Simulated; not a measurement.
{"title": "Si in place of Ga, by its depth in GaAs(110), strained by −3.0% in its plane", "sort": "surface segregation", "process": "epitaxy on GaAs from the vapour, or its doping, pretreatment or contamination", "equation": "Si (deep) + Ga (shallow) → Si (shallow) + Ga (deep)", "surface": "GaAs(110), strained by −3.0% in its plane: unreconstructed, and the face of cleavage rather than the usual one of growth. It is clean.", "series": [{"series": "surface segregation, as the strain changes (dopant: Si; its sublattice: cation sites; crystal: GaAs; face: (110); cover: none)", "what_changes": "the strain", "here": "strained by −3.0% in its plane"}, {"series": "surface segregation, as the face changes (dopant: Si; its sublattice: cation sites; crystal: GaAs; cover: none; strain: strained by −3.0% in its plane)", "what_changes": "the face", "here": "(110)"}, {"series": "surface segregation, as the dopant changes (its sublattice: cation sites; crystal: GaAs; face: (110); cover: none; strain: strained by −3.0% in its plane)", "what_changes": "the dopant", "here": "Si"}], "method": {"slab": "The slab has 9 atomic layers, and was built, before its strain, at the bulk's r²SCAN+rVV10 lattice constants. Its lowest layer is held, as is the underside's ending of H. The top's reconstruction and cover were chosen, and weren't tested against others. The dopant was relaxed from the lattice's sites, and from those with four neighbours in the lattice also with one bond stretched. No other form, such as an interstitial, was searched for. For this record DFT relaxed all but the 24 held atoms of the slab's 120 (Ga₅₃SiAs₅₄H₁₂), in a periodic cell of 11.62 by 10.96 Å at 90° (1.27 nm²) that is 30 Å high.", "dft": "Plane-wave PAW DFT in our DFT code, with a cutoff of 510 eV (around which the plane waves fade out), a 2×2 mesh of k-points shifted from Γ by 0.5 and 0.5 of a step, Gaussian smearing of 0.02 eV and a dipole correction. Structures were converged on r²SCAN+rVV10's own forces, to 0.03 eV/Å unless a doubt says otherwise, by our optimiser, in which a learned potential only chooses the next point. Each energy is then a single point with a search for lower electronic states, magnetic ones included. The values in HSE06-D3(BJ), rev-vdW-DF2 and RPBE are such single points on r²SCAN+rVV10's structures, and not those methods' own minima or saddles. RPBE has no dispersion term, so can put a state that dispersion binds, as it does a large adsorbed molecule, far too high.", "search": "Each slab was relaxed by DFT from the built lattice, with no search for rebuilt forms, so a lower form may exist.", "warnings": "The optimiser's points go through the program's interface for dynamics, which can warn of a trajectory's energy whenever the search jumps to an unrelated structure. A real change of electronic state at a given structure shows against its single point, and is then listed as a doubt."}, "known_errors": ["This sort of step missed our check against measurements. Against 6 measured segregation enthalpies on Si(001) and Ge(001), r²SCAN+rVV10 was off by 0.29 eV on average (53% of their mean size), and too low in 4. On the same structures the error was 0.30 eV (53%) in HSE06-D3(BJ), 0.26 eV (47%) in rev-vdW-DF2, 0.28 eV (51%) in RPBE. Of 9 differences over 0.3 eV between those cases, r²SCAN+rVV10 had the right sign in 8, and was off by 0.39 eV (72%) on average. The references are all one laboratory's, from growth that may not have reached equilibrium, and no compound was checked.", "On our structures, mostly of non-metals, VASP's single points repeated 133 of r²SCAN+rVV10's barriers to 0.008 eV on average (1% of their mean size), and 159 reaction energies to 0.012 eV (1%). A finer k-mesh moved such values by under 0.01 eV on average (under 1%), and by 0.17 eV at most.", "Segregation energies can depend more on the k-mesh than that average, where the dopant gives a carrier. A dopant can also give its carrier to the surface's own states, and its energy then needn't have levelled off by the deep reference's layer.", "Energies are electronic ones, extrapolated to no smearing, with no zero-point, thermal or entropy terms and no spin–orbit coupling. They hold for this slab and coverage, and the slab's size wasn't varied for this case."], "values": [{"quantity": "segregation energy to the top atomic layer", "definition": "The neutral slab's energy with the Si atom there, less that with it in the sixth atomic layer, so it's negative where the shallower site is favoured. There is one Si atom to 127 Å² of the face, so neither state is the dilute bulk's.", "eV": {"r²SCAN+rVV10": -0.75, "HSE06-D3(BJ)": -0.9, "rev-vdW-DF2": -0.36, "RPBE": -0.26}, "agreement": "The slab's 3 methods with dispersion agree on the sign, and span 0.54 eV, or 72% of r²SCAN+rVV10's value. RPBE, without dispersion, has the same sign as r²SCAN+rVV10."}, {"quantity": "segregation energy to the second atomic layer", "definition": "As for the value before, at this site.", "eV": {"r²SCAN+rVV10": -0.39, "HSE06-D3(BJ)": -0.53, "rev-vdW-DF2": -0.14, "RPBE": -0.02}, "agreement": "The slab's 3 methods with dispersion agree on the sign, and span 0.39 eV, or 100% of r²SCAN+rVV10's value."}, {"quantity": "segregation energy to the third atomic layer", "definition": "As for the value before, at this site.", "eV": {"r²SCAN+rVV10": -0.34, "HSE06-D3(BJ)": -0.39, "rev-vdW-DF2": -0.17, "RPBE": -0.1}, "agreement": "The slab's 3 methods with dispersion agree on the sign, and span 0.22 eV, or 65% of r²SCAN+rVV10's value. RPBE, without dispersion, has the same sign as r²SCAN+rVV10."}, {"quantity": "segregation energy to the fourth atomic layer", "definition": "As for the value before, at this site.", "eV": {"r²SCAN+rVV10": -0.15, "HSE06-D3(BJ)": -0.26, "rev-vdW-DF2": 0.05, "RPBE": 0.18}, "agreement": "The slab's 3 methods with dispersion disagree on the sign, and span 0.31 eV, or 207% of r²SCAN+rVV10's value. RPBE, without dispersion, has the opposite sign to r²SCAN+rVV10."}], "notes": ["HSE06-D3(BJ)'s values are less sure, since the program warned of the state “Si in the second atomic layer” and the state “Si in the fourth atomic layer” (gap may close)."], "states": {"about": "All of these are r²SCAN+rVV10's, unless a key names another method. An atom's number is its place in the cell, and a bonded neighbour is any atom within about 1.3 times the sum of the covalent radii, which at a saddle can be a mere contact. Atoms' moments are Hirshfeld's. A slab's gap and edges are those of the whole thin slab at its k-points, surface states and underside included, so they aren't the material's own. Those points omit Γ, so they can overstate even the slab's gap, and serve only to compare states. The dipole is the whole cell's, and is positive where its positive end is on top.", "each": [{"state": "Si in the top atomic layer", "formula": "Ga₅₃SiAs₅₄H₁₂", "forms_relaxed_by_dft": 1, "bonded_neighbours_Å": {"Si8": "As20 2.35, As5 2.36, As4 2.36"}, "bader_charges_e": {"Si8": 0.94}, "moments_muB": {"cell": 1.0, "Si8": 0.55}, "gap_eV": {"r²SCAN+rVV10": 1.13, "HSE06-D3(BJ)": 1.42}, "band_edges_from_the_vacuum_eV": {"r²SCAN+rVV10": {"highest_filled": -5.05, "lowest_empty": -3.92}, "HSE06-D3(BJ)": {"highest_filled": -5.17, "lowest_empty": -3.75}}, "dipole_e_Å": -0.14, "positions_Å": "As4 2.03 3.89 23.79; As5 5.72 3.89 23.79; Si8 3.87 5.30 23.38; As20 3.87 6.70 21.49"}, {"state": "Si in the second atomic layer", "formula": "Ga₅₃SiAs₅₄H₁₂", "forms_relaxed_by_dft": 2, "bonded_neighbours_Å": {"Si16": "As4 2.35, As13 2.37, As14 2.37, As28 2.39"}, "bader_charges_e": {"Si16": 1.31}, "moments_muB": {"cell": 1.0, "Ga7": 0.11}, "gap_eV": {"r²SCAN+rVV10": 0.24, "HSE06-D3(BJ)": 0.38}, "band_edges_from_the_vacuum_eV": {"r²SCAN+rVV10": {"highest_filled": -4.04, "lowest_empty": -3.8}, "HSE06-D3(BJ)": {"highest_filled": -3.97, "lowest_empty": -3.59}}, "dipole_e_Å": -0.15, "positions_Å": "As4 1.94 3.70 23.66; As13 0.03 1.29 21.45; As14 3.85 1.29 21.45; Si16 1.94 2.68 21.55; As28 1.94 3.97 19.54"}, {"state": "Si in the third atomic layer", "formula": "Ga₅₃SiAs₅₄H₁₂", "forms_relaxed_by_dft": 2, "bonded_neighbours_Å": {"Si32": "As20 2.36, As28 2.36, As29 2.36, As44 2.38"}, "bader_charges_e": {"Si32": 1.35}, "moments_muB": {"cell": 1.0, "Ga8": 0.4}, "gap_eV": {"r²SCAN+rVV10": 0.6, "HSE06-D3(BJ)": 0.8}, "band_edges_from_the_vacuum_eV": {"r²SCAN+rVV10": {"highest_filled": -4.43, "lowest_empty": -3.83}, "HSE06-D3(BJ)": {"highest_filled": -4.42, "lowest_empty": -3.62}}, "dipole_e_Å": -0.3, "positions_Å": "As20 3.87 6.64 21.48; As28 1.98 4.03 19.53; As29 5.76 4.03 19.53; Si32 3.87 5.43 19.46; As44 3.87 6.70 17.45"}, {"state": "Si in the fourth atomic layer", "formula": "Ga₅₃SiAs₅₄H₁₂", "forms_relaxed_by_dft": 2, "bonded_neighbours_Å": {"Si40": "As37 2.35, As38 2.35, As28 2.37, As52 2.38"}, "bader_charges_e": {"Si40": 1.41}, "moments_muB": {"cell": 1.0}, "gap_eV": {"r²SCAN+rVV10": 0.2, "HSE06-D3(BJ)": 0.33}, "band_edges_from_the_vacuum_eV": {"r²SCAN+rVV10": {"highest_filled": -4.06, "lowest_empty": -3.86}, "HSE06-D3(BJ)": {"highest_filled": -3.99, "lowest_empty": -3.66}}, "dipole_e_Å": -0.42, "positions_Å": "As28 1.94 3.94 19.47; As37 0.04 1.29 17.43; As38 3.84 1.29 17.43; Si40 1.94 2.67 17.46; As52 1.94 3.97 15.46"}, {"state": "Si in the sixth atomic layer", "formula": "Ga₅₃SiAs₅₄H₁₂", "forms_relaxed_by_dft": 2, "bonded_neighbours_Å": {"Si64": "As62 2.37, As61 2.37, As52 2.40, As76 2.40"}, "bader_charges_e": {"Si64": 1.18}, "moments_muB": {"cell": 1.0, "Si64": 0.16}, "gap_eV": {"r²SCAN+rVV10": 0.12, "HSE06-D3(BJ)": 0.25}, "band_edges_from_the_vacuum_eV": {"r²SCAN+rVV10": {"highest_filled": -3.89, "lowest_empty": -3.77}, "HSE06-D3(BJ)": {"highest_filled": -3.8, "lowest_empty": -3.56}}, "dipole_e_Å": -0.2, "positions_Å": "As52 1.94 3.90 15.51; As61 0.06 1.31 13.41; As62 3.81 1.31 13.41; Si64 1.94 2.76 13.41; As76 1.94 3.93 11.31"}]}, "run_times": ["r²SCAN+rVV10 relaxation in our DFT code, with the learned potential PET-MAD choosing the steps, 9 runs (120 atoms): 333 to 1,860 s each on 32 vCPUs (AMD EPYC, Intel Xeon).", "r²SCAN+rVV10 single point in our DFT code, with a search for lower electronic states, 9 runs (120 atoms): 158 to 261 s each on 32 vCPUs (AMD EPYC).", "rev-vdW-DF2 single point in our DFT code, with a search for lower electronic states, 5 runs (120 atoms): 151 to 559 s each on 32 vCPUs (AMD EPYC, Intel Xeon).", "RPBE single point in our DFT code, with a search for lower electronic states, 5 runs (120 atoms): 159 to 300 s each on 32 vCPUs (AMD EPYC, Intel Xeon).", "HSE06-D3(BJ) single point in our DFT code, with a search for lower electronic states, 5 runs (120 atoms): 34 to 42 s each on one H100."]}